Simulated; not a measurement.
{"formula": "Ba2(O2)F2", "space_group": "C2/m", "property": "electronic permittivity and Born charges", "method": {"name": "HSE06 perturbation theory, with the ions held, on the structure from r²SCAN", "program": "dft", "known_error": "In our tests of HSE06 on 19 crystals without moments, the electronic permittivity was typically 2% from the measured one, and at worst 35% too low."}, "notes": ["The indices and the reflectance, at normal incidence, hold well below the gap and above the vibrations, and the polarisability is by Clausius and Mossotti's relation. A single permittivity is a mean over directions, and the single index and the reflectance follow from the mean electronic permittivity. The principal indices are listed lowest first, and the birefringence is their spread.", "Tensors have x along a and y in the plane of a and b, and a Born tensor is that of the atom at its site's listed position, with a row for each direction of the field.", "The structure's stability wasn't tested in HSE06.", "The remaining notes are on the crystal's structure and ground state.", "The gap in r²SCAN is typically 20 to 30% too narrow, by our tests."], "caution": "The crystal's structure or ground state is in some doubt; see the notes after the results.", "values": {"electronic_permittivity": 2.59, "refractive_index": 1.61, "principal_refractive_indices": [1.57, 1.619, 1.638], "birefringence": 0.068, "reflectance_below_the_gap": 0.055, "electronic_polarisability_Å3_per_formula_unit": 9.35, "electronic_permittivity_tensor": [[2.57, 0, 0.07], [0, 2.68, 0], [0.07, 0, 2.52]], "born_charges_e": [{"site": "Ba", "mean": 2.61, "tensor": [[2.6, 0, 0.18], [0, 2.58, 0], [0.18, 0, 2.64]]}, {"site": "O", "mean": -1.26, "tensor": [[-1.43, 0, -0.13], [0, -1.17, 0], [-0.14, 0, -1.17]]}, {"site": "F", "mean": -1.35, "tensor": [[-1.17, 0, -0.05], [0, -1.41, 0], [-0.03, 0, -1.48]]}]}, "structure": {"cell": {"a": 6.903, "b": 4.712, "c": 6.966, "beta": 93.76}, "sites": [["Ba", "4i", 0.1976, 0, 0.7599], ["O", "4g", 0, 0.342, 0], ["F", "4i", 0.1824, 0, 0.3742]], "relaxed_in": "r²SCAN", "starting_structure": "a calculated one from the Open Quantum Materials Database"}, "ground_state": {"method": "r²SCAN", "program": "dft", "energy_above_hull_meV_per_atom": 43, "magnetic_order": "none"}, "notes_on_the_results": {"notes": ["The remaining notes are on the crystal's structure and ground state.", "Another structure of this formula, one from OQMD in space group C2/m too but with its atoms arranged differently, lies 25 meV per atom below the crystal."]}, "run_times": {"this_property": ["HSE06 single point (6 atoms, 30 k-points): 6 s on 16 vCPUs (AMD EPYC).", "HSE06 DFPT permittivity and Born charges with their ground state (6 atoms, 30 k-points, 72-point k-mesh for the field's response in a reduced basis, 288-point k-mesh for the sum of the electric susceptibility, 3×3×3 k-mesh for the exact exchange in that response): 12 min on 32 vCPUs (AMD EPYC).", "Together these used 6.7 vCPU-hours."]}}